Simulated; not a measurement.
{"formula": "Nb9MoO25", "space_group": "C2", "property": "surface energy and work function", "of": {"face": "(1 0 0)", "termination": "O, with Nb at 0.38 Å, O (out of NbO) at 0.99 Å, half a plane of O at 1.41 Å, Nb (out of NbO) at 1.91 Å, O at 2.04 Å, O at 2.61 Å and O at 3.06 Å beneath it as cut"}, "method": {"name": "r²SCAN+U (U = 2.7 eV on Mo) on a slab", "program": "dft", "known_error": "In our r²SCAN tests on four faces of Fe and Ni, work functions were 0.25 to 1.0 eV too low, and Fe's mean surface energy matched measurement; other magnets' are untested. No slab in those tests had a U."}, "notes": ["The slab was started in the crystal's magnetic order, and no other was tried at the face.", "The surface stress is rough: in our test on one face of a metal, it went from 0.8 to 1.9 N/m with the mesh and the thickness.", "The cut isn't flat, but goes round some atoms.", "The cut breaks 16.5 Nb–O (2.16 to 2.30 Å) bonds per nm², for the two new faces together.", "With a U, the d or f electrons at a face may have several states, and no other was sought.", "The remaining notes are on the crystal's structure and ground state.", "r²SCAN+U can choose the wrong magnetic order, or give one to a crystal that really has none."], "caution": "The crystal's structure or ground state is in some doubt; see the notes after the results.", "values": {"surface_energy_J_per_m2": 0.92, "work_function_eV": 3.7, "tensile_surface_stress_averaged_over_directions_N_per_m": 2.1, "outer_atoms_move_out_from_slab_middle_A": {"O": 0.22}}, "structure": {"cell": {"a": 22.481, "b": 3.821, "c": 15.897, "beta": 135}, "sites": [["Nb", "2a", 0, 0, 0], ["Nb", "4c", 0.0971, 0.9725, 0.3181], ["Nb", "4c", 0.124, 0.9639, 0.807], ["Nb", "4c", 0.183, 0.476, 0.559], ["Nb", "4c", 0.2209, 0.9678, 0.1238], ["Mo", "2b", 0, 0.2199, 0.5], ["O", "2a", 0, 0.479, 0], ["O", "4c", 0.0154, 0.9693, 0.7365], ["O", "4c", 0.0498, 0.9753, 0.1672], ["O", "4c", 0.0568, 0.4707, 0.4827], ["O", "4c", 0.074, 0.9693, 0.6308], ["O", "4c", 0.1112, 0.472, 0.3634], ["O", "4c", 0.1173, 0.9722, 0.0675], ["O", "4c", 0.1484, 0.4675, 0.8072], ["O", "4c", 0.1588, 0.9724, 0.5104], ["O", "4c", 0.1768, 0.9683, 0.9636], ["O", "4c", 0.2132, 0.9711, 0.39], ["O", "4c", 0.2211, 0.4701, 0.7057], ["O", "4c", 0.2478, 0.9681, 0.859]], "relaxed_in": "r²SCAN+U (U = 2.7 eV on Mo)", "starting_structure": "a guess, made by putting other elements into another crystal's structure, and relaxing or resizing it with learned potentials", "slab": {"atoms": 70, "thickness_A": 15.9, "surface_cell": {"a": 3.82, "b": 15.9, "gamma": 90.0}}}, "ground_state": {"method": "r²SCAN+U", "program": "dft", "energy_above_hull_meV_per_atom": 15, "magnetic_order": "ferromagnetic", "kind_of_order_is_decided_in_this_method": false}, "notes_on_the_results": {"notes": ["The slab is bare and stoichiometric. A learned potential (PET-OMat) chose its cut and starting positions, from which r²SCAN+U relaxed it. A reconstruction may have been missed, and no other thickness was tried.", "Another cut of this face gives 0.85 J/m².", "The remaining notes are on the crystal's structure and ground state.", "The ground state's Fermi level lies about 0.2 eV above a gap of about 2.7 eV, with 1 electron between them for every 35 atoms. A functional without exact exchange, or a high symmetry, can spread out a carrier that the real crystal traps.", "The crystal comes out as a metal with its U, which suits insulators: a U favours moments, and an order of charges or orbitals that would open a gap can be missed."]}, "run_times": {"this_property": ["The learned potential PET-OMat, first guess at the structure, which DFT may not use (35 atoms): 9 s on 4 vCPUs (AMD EPYC).", "The learned potential PET-OMat, screening and relaxations of candidate slabs, 5 runs: from 2.3 min (at most 96 atoms, 1 face) to 7.7 min (at most 174 atoms, 9 faces) on 16 vCPUs, summing to 20 min.", "r²SCAN+U relaxation in a fixed cell, 6 runs (spin-polarised, cell with vacuum): from 3.1 min (35 atoms, 40 k-points, 8 steps) to 21 min (70 atoms, 30 k-points, 13 steps) on 16 vCPUs (Intel Xeon), summing to 58 min.", "r²SCAN+U single point, 9 runs (spin-polarised): from 3.5 min (35 atoms, 450 k-points) to 14 min (35 atoms, 540 k-points) on 16 vCPUs, summing to 66 min.", "r²SCAN+U single point with band energies, 2 runs (70 atoms, 60 k-points, bands at 21 k-points, spin-polarised, cell with vacuum): 4.8 to 10 min each on 16 vCPUs.", "Together these used 42 vCPU-hours.", "These runs were for 6 cuts of its faces together."]}}